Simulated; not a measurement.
{"formula": "Pa2BrCl8", "space_group": "C2/m", "property": "refractive index and optical absorption", "method": {"name": "r²SCAN+rVV10 by independent particles, moved to HSE06's gap, without excitons, local fields, phonons or spin–orbit coupling", "program": "dft", "known_error": "We have no test on magnets, and in our tests on 54 other crystals with direct gaps over 1.2 eV, it missed the refractive index measured below the gap by 3% on average."}, "notes": ["Spin–orbit coupling, which is left out, splits a partly filled f shell, and may change the gap and this spectrum markedly.", "The onsets share the error of HSE06's gap. We have no test on such magnets, and in our tests on four magnetic dioxides of actinides HSE06 missed the measured gap by 0.3 eV on average.", "Coordinates of k are in the reciprocal axes of the conventional cell.", "The remaining notes are on the crystal's structure and ground state.", "Few compounds of Pa have been made, so a missing competing phase is likelier than usual.", "A partly filled 5f shell has several states in r²SCAN, and a calculation can end in one that is up to 0.1 eV per atom above the lowest, with another gap and another ranking of the magnetic orders.", "r²SCAN puts the filled 5f levels of protactinium too high and the empty ones too low, so the real gap may be much wider than r²SCAN's, as it was by 1.5 to 2 eV in our tests of three dioxides.", "r²SCAN+rVV10 can choose the wrong magnetic order, or give one to a crystal that really has none."], "caution": "Some of these results are doubtful; see the notes after them.", "values": {"refractive_index_at_long_wavelengths": 2.17, "electronic_permittivity": 4.72, "refractive_index_at_589_nm": 1.79, "refractive_index_at_589_nm_by_polarisation": {"at 25° from c": 1.5, "at 16° from a": 1.86, "along b": 1.97}, "birefringence_at_long_wavelengths": 0.839, "birefringence_at_589_nm": 0.468, "abbe_number": null, "onset_of_direct_absorption_at_1_per_μm_eV": 0.85, "onset_above_band_gap_eV": 0.01, "onset_of_direct_absorption_at_10_per_μm_eV": 0.85, "direct_absorption_at_589_nm_per_μm": 0.34, "efficiency_of_an_ideal_solar_cell_0.5_μm_thick_by_direct_absorption_percent": 11.8}, "structure": {"cell": {"a": 7.406, "b": 11.39, "c": 9.039, "beta": 98.72}, "sites": [["Pa", "4i", 0.1333, 0, 0.7163], ["Br", "2a", 0, 0, 0], ["Cl", "4i", 0.2148, 0, 0.4367], ["Cl", "4i", 0.4671, 0, 0.8116], ["Cl", "8j", 0.1205, 0.22, 0.7115]], "relaxed_in": "r²SCAN+rVV10", "starting_structure": "a calculated one from the Alexandria database"}, "ground_state": {"method": "r²SCAN+rVV10", "program": "dft", "energy_above_hull_meV_per_atom": 93, "magnetic_order": "ferromagnetic", "kind_of_order_is_decided_in_this_method": false}, "notes_on_the_results": {"notes": ["Every transition is moved up by 0.42 eV, which makes the least direct gap 0.85 eV, as in HSE06. That is also its band gap, to within 0.02 eV.", "The transition across r²SCAN+rVV10's least direct gap, at the zone-boundary point k = (0, 1, 0.5), is weak: its Kane energy 2|p|²/m is 0.11 eV, as a mean over polarisations. No transition at that point up to 3.0 eV higher has a mean Kane energy of 1 eV. But absorption is strong just above that gap, so the transition across the least direct gap doesn't describe the edge.", "Some polarisation reaches 1 per μm at 0.85 eV, and each has done so by 3.45 eV. But they don't all reach it at once until 3.78 eV.", "Up to 8 eV, the mean ε₂, smoothed by 0.1 eV, has peaks of 5.9 at 0.9 eV, 0.56 at 1.6 eV, 2.3 at 4.6 eV and 4.3 at 6.8 eV.", "Light of 589 nm lies above the direct gap, so the index there is the real part of a complex one, which we haven't tested and which can change fast with the wavelength. The mean index rises by 0.1434 from 656 to 486 nm, for an Abbe number of 5.5, which doesn't count, since the crystal absorbs at or near those wavelengths.", "Sunlight (AM1.5G) offers 52.5 mA/cm² above the band gap of 0.84 eV, of which a film 500 nm thick on a mirror, with no reflection at its front, absorbs 23.9. With only the radiative loss of a perfect absorber with that gap, a film's efficiency would be 11.8%.", "In a magnet one shift for all transitions is crude, and those within an ion's own shell, which colour many such crystals, are missing. Local fields would lower the index and the absorption most for light polarised perpendicular to its chains. With Pa, spin–orbit coupling could lower the edge by anything from almost nothing to about 1.2 eV, and no value from this spectrum is corrected for that. If p, d or f levels of Pa form a band edge, spin–orbit coupling mixes them, which can brighten a weak or forbidden transition, though not one that parity forbids, and can shrink the spread between polarisations. r²SCAN+rVV10 misplaces the f levels of Pa, so the transitions from or to them are unreliable.", "The remaining notes are on the crystal's structure and ground state.", "The crystal's relaxation moved far from the starting structure.", "The ground state's moments on protactinium are the spins alone, without the orbital moments that spin–orbit coupling brings. The real moments on protactinium, and their order, may be quite different, or they may vanish.", "The magnetic order is undecided, since the lowest states are too close to rank with confidence."]}, "run_times": {"this_property": ["HSE06 single point with band energies (11 atoms, 18 k-points, bands at 5 k-points, spin-polarised): 2.4 min on 16 vCPUs (Intel Xeon).", "PBEsol+U single point (11 atoms, 8 k-points, spin-polarised): 15 s on 4 vCPUs (Intel Xeon).", "HSE06 single point (11 atoms, 18 k-points, spin-polarised): 2.0 min on 16 vCPUs (Intel Xeon).", "r²SCAN+rVV10 single point with independent-particle optics, 2 runs (11 atoms, 240 k-points, spin-polarised): 63 s (1 k-point for the optics, 40 empty bands) and 21 min (89 empty bands, k·p interpolation between the k-points) on 16 vCPUs (Intel Xeon).", "Together these used 7.0 vCPU-hours."]}}